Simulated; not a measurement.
{"formula": "LaPdIn6", "space_group": "P4/mmm", "property": "Bader charges", "method": {"name": "r²SCAN, with Bader's analysis of the density", "program": "our DFT code", "known_error": "In our tests on over 100 crystals, our DFT code's and VASP's mean charges of an element differed by 0.01 e in the median, and by about 0.3 e at most, in perchlorates, where our DFT code's match a calculation with all the electrons."}, "notes": ["Sites are numbered by element in the order of the structure's list, and are given only where an element's atoms differ by 0.05 e or more.", "A Bader charge is not an oxidation state: in a salt it's usually smaller, and in an alloy it also counts how the atoms share the space.", "Our own script averages the atoms' charges, and gives any maximum of the density on a bond between two like atoms of a non-metal or metalloid to those atoms.", "Electrons between the atoms, as in an electride, count as an atom's unless the density has a maximum there."], "values": {"mean_charges_e": {"La": 1.44, "Pd": -0.89, "In": -0.09}, "charges_of_unlike_sites_e": {"In1": -0.57, "In2": 0.15}, "mean_basin_volumes_Å3": {"La": 27.2, "Pd": 22.0, "In": 25.4}}, "structure": {"cell": {"a": 4.705, "c": 9.108}, "sites": [["La", "1a", 0, 0, 0], ["Pd", "1b", 0, 0, 0.5], ["In", "2h", 0.5, 0.5, 0.1477], ["In", "4i", 0, 0.5, 0.3351]], "relaxed_in": "r²SCAN", "starting_structure": "a calculated one from the Alexandria database"}, "ground_state": {"method": "r²SCAN", "program": "our DFT code", "energy_above_hull_meV_per_atom": 45, "magnetic_order": "none"}, "run_times": {"this_property": ["Our DFT code, r²SCAN single point with Bader charges (8 atoms, 432 k-points): 32 s on 4 vCPUs (Intel Xeon)."]}}